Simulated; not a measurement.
{"formula": "La2CuSnSe5", "space_group": "Cmc2_1", "property": "orbital make-up of the electronic states", "method": {"name": "r²SCAN+rVV10, with Löwdin's projections of the states", "program": "our DFT code", "known_error": "In our tests on 61 crystals, our DFT code and VASP agreed within 0.05 eV on a centre and 1 point on a share nine times in ten, but another choice of orbitals often changes a share by 10 to 60% of itself, and typically moves a centre by 0.1 eV, or by 0.3 for an early metal's d and 0.7 for a metal's p."}, "notes": ["Our DFT code projects the states on free atoms' orbitals, made orthogonal by Löwdin's method, and our own script averages over energy, so counts and shares are approximate.", "A shell's centre is the mean energy of the middle 80% of its filled states, over all its element's atoms, and its marks are the means around their 10% and 90% points. Its count includes its share of the bonds, so a formally empty shell has one too.", "Energies are from the Fermi level, and states are counted down to −12 eV, or −17 for La 5d, Sn 5s, Sn 5p and Se 4p. A shell may have gaps between its marks, so its centre is a mean and needn't be a level. Weight in a distant band can pull a mark far out, and the centre too.", "Densities of states are of both spins, and are converged to about 5%, except beside narrow peaks and in dips. Those at the Fermi level are averaged over about 0.1 eV, so beside a steep edge they take in its tail.", "The rest of the states lies in shells that aren't named, such as most elements' outer s, or in no orbital, as between the atoms. Most metals' empty p shells aren't projected on, so their neighbours' counts and shares take in part of that weight.", "The d shell of La is wide enough to take in part of the neighbours' states, so its weight in the filled states and at the Fermi level can be too high.", "The f shell of La is empty in the free atom, so its count is mixed in from other states, and its weight in the filled states and at the Fermi level depends much on the projection.", "These states are calculated without spin–orbit coupling, which would split Se 4p and Sn 5p."], "structure": {"cell": {"a": 4.11, "b": 17.538, "c": 12.261}, "sites": [["La", "4a", 0, 0.1155, 0], ["La", "4a", 0, 0.1179, 0.3804], ["Cu", "4a", 0, 0.4956, 0.7013], ["Sn", "4a", 0, 0.1882, 0.6851], ["Se", "4a", 0, 0.0385, 0.6244], ["Se", "4a", 0, 0.2923, 0.0254], ["Se", "4a", 0, 0.297, 0.35], ["Se", "4a", 0, 0.3533, 0.6873], ["Se", "4a", 0, 0.4934, 0.3963]], "relaxed_in": "r²SCAN+rVV10", "starting_structure": "a calculated one from the Alexandria database"}, "values": {"filled_shells": {"La 5d": {"electrons_per_atom": 1.8, "centre_eV": null, "lower_mark_eV": null, "upper_mark_eV": -1.2}, "La 4f": {"electrons_per_atom": 0.2, "centre_eV": -2.07, "lower_mark_eV": -3.9, "upper_mark_eV": -0.5}, "Cu 3d": {"electrons_per_atom": 9.7, "centre_eV": -2.21, "lower_mark_eV": -3.7, "upper_mark_eV": -0.9}, "Sn 5s": {"electrons_per_atom": 1.7, "centre_eV": -6.34, "lower_mark_eV": -10.4, "upper_mark_eV": -0.6}, "Sn 5p": {"electrons_per_atom": 1.8, "centre_eV": null, "lower_mark_eV": null, "upper_mark_eV": -1.9}, "Se 4p": {"electrons_per_atom": 4.6, "centre_eV": -3.07, "lower_mark_eV": -5.0, "upper_mark_eV": -1.1}}, "states_at_the_fermi_level_per_eV_per_atom": 0.31, "mean_states_per_eV_per_atom_in_ranges_from_the_fermi_level": {"−1.5 to 0 eV": 0.51, "−0.3 to 0 eV": 0.29, "0 to 0.3 eV": 0.27, "0 to 1.5 eV": 0.14}, "shares_at_the_fermi_level_percent": {"Se 4p": 51, "Sn 5s": 20, "La 5d": 9, "Cu 3d": 8, "La 4f": 4, "Sn 5p": 2, "the rest": 5}, "states_at_the_fermi_level_per_eV_per_atom_of_its_element": {"La 5d": 0.13, "La 4f": 0.058, "Cu 3d": 0.23, "Sn 5s": 0.57, "Sn 5p": 0.068, "Se 4p": 0.29}}, "ground_state": {"method": "r²SCAN+rVV10", "program": "our DFT code", "energy_above_hull_meV_per_atom": 60, "magnetic_order": "none"}, "notes_on_the_results": {"notes": ["Part of La 5d lies far down, among the s bands, which pull its lower mark down to −11.6 eV, and can pull its centre too, which comes out at −3.82 eV, so neither is given as a value.", "Part of Sn 5p lies far down, among the s bands, which pull its lower mark down to −13.2 eV, and can pull its centre too, which comes out at −5.10 eV, so neither is given as a value.", "Within 1.5 eV of the Fermi level the density of states, per eV and atom and averaged over about 0.1 eV, is highest (0.79) at −1.15 eV. Unaveraged, it is under 0.002, as in a gap or a very light band, from about +0.63 to +0.88 eV."]}, "run_times": {"this_property": ["Our DFT code, r²SCAN+rVV10 single point with density of states (18 atoms, 243 k-points, 1,536-point k-mesh for the density of states): 6.5 min on 16 vCPUs (Intel Xeon)."]}}